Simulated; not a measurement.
{"formula": "Os2OCl8", "space_group": "C2/m", "property": "magnetic ground state among collinear orders", "method": {"name": "r²SCAN+rVV10", "program": "dft", "known_error": "On insulators without a U in our tests, it told rightly whether a magnet has a net moment or is an antiferromagnet in 124 of 135, missed measured ordered moments by 0.4 μB on average, and gave an order to 9 of 22 that really have none. Its competing phases and elements may have used any of our builds. Put on one zero, their energies agreed within 0.13 meV per atom in nine of ten, but about one magnetic run in fifty ended in another state."}, "notes": ["The moments are spins alone, and a site's is that within a sphere whose radius is about 0.4 of its atom's shortest bond. That holds only a third to three quarters of a 4d or 5d ion's spin.", "A label such as Cl2 counts that element's sites, in the structure's order.", "The values with spin–orbit coupling rest on a further run, with no atom moved and the spins started along c. All the others leave it out.", "Without a U, the gap in r²SCAN+rVV10 of a compound with moments on an open d shell can be several times too narrow.", "The magnetic orders were compared without spin–orbit coupling, which is strong on Os, and can change which is lowest."], "caution": "Some of these results are doubtful; see the notes after them.", "values": {"magnetic_order": "antiferromagnetic", "kind_of_order_is_decided_in_this_method": true, "net_moment_μB_per_formula_unit": 0.0, "site_moments_μB": {"Os": [0.87, -0.87], "Cl2": [0.12, -0.12], "Cl3": [0.14, -0.14]}, "with_spin_orbit": {"sizes_of_spin_moments_μB": {"Os": 0.82}}, "without_it_on_the_same_k_points": {"sizes_of_spin_moments_μB": {"Os": 0.87}}, "list_of_orders": [{"order": "the ground state's order (spins opposed in all of the Os–Os pairs at 3.63 Å, none at 3.65 Å and all at 6.01 Å)", "energy_meV_per_magnetic_atom": -181}, {"order": "spins opposed in all of the Os–Os pairs at 3.63 Å, all at 3.65 Å and all at 6.01 Å", "energy_meV_per_magnetic_atom": -174}, {"order": "spins opposed in all of the Os–Os pairs at 3.63 Å, all at 3.65 Å and none at 6.01 Å", "energy_meV_per_magnetic_atom": -174}, {"order": "spins opposed in all of the Os–Os pairs at 3.63 Å, none at 3.65 Å and none at 6.01 Å", "energy_meV_per_magnetic_atom": -171}, {"order": "parallel spins (0.3 μB on Os)", "energy_meV_per_magnetic_atom": 0}]}, "structure": {"cell": {"a": 10.631, "b": 7.848, "c": 6.565, "beta": 96.78}, "sites": [["Os", "4i", 0.0748, 0, 0.2636], ["O", "2a", 0, 0, 0], ["Cl", "4i", 0.1382, 0, 0.6261], ["Cl", "4i", 0.2775, 0, 0.2006], ["Cl", "8j", 0.0721, 0.2906, 0.2797]], "relaxed_in": "r²SCAN+rVV10", "starting_structure": "a calculated one from the Alexandria database"}, "ground_state": {"method": "r²SCAN+rVV10", "program": "dft", "energy_above_hull_meV_per_atom": 25}, "notes_on_the_results": {"notes": ["By their coarse meshes of k-points, the list's energies can be several meV off.", "Another structure of this formula, one from Alexandria in space group P-1, lies 12 meV per atom below the crystal.", "Spins are opposed in all of the Os–Os pairs at 3.63 Å and in none at 3.65 Å. The pairs that O bridges at over 140° are Os–O–Os at 3.63 Å (180°), all opposed.", "This is the lowest state found from 27 collinear starts. The list's distances and energies, per Os, are from rougher runs with fewer k-points, on one structure close to the final one. With the two compared states relaxed and with the full k-points, this state lies 157 meV per Os below parallel spins. The list leaves out further states, from −11.7 up."]}}